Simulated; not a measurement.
{"formula": "Ni2SnSe3", "space_group": "R-3m", "property": "optical response and colour of a metal", "method": {"name": "r²SCAN+rVV10", "program": "dft", "known_error": "In our tests on 21 metals, its reflectance near 633 nm missed the measured one by 4 percentage points in the median, but by 19 to 28 in copper, TiN and AuAl₂, and in an earlier test by 38 in VN."}, "notes": ["The spectrum is that of independent particles, without local fields or spin–orbit coupling. The free electrons' damping isn't calculated, but taken as 0.1 eV. The transitions between bands are smeared by 0.1 eV, and their lifetimes, which would smooth peaks and dips, are left out.", "A reflectance is a flat surface's at normal incidence, and the colour is that of its mirror reflection in daylight. They and ε are means over polarisations. The film is free-standing and has that mean ε, and the sunlight is AM1.5G. The sphere is far smaller than the wavelength, and a value for a range is a mean over photon energy.", "Local fields would change ε most for light polarised perpendicular to its layers.", "The lowest plasmon is taken as the first energy at which ε₁ rises through zero with an ε₂ under 2, or under 5 if that zero is sharp. The strongest peak of energy loss can lie far higher. Over 8 eV ε₁ often grazes zero, so the plasmon can be many eV wide, and another zero could have counted. Its energy hasn't been tested against measurement."], "caution": "The crystal's structure or ground state is in some doubt; see the notes after the results.", "values": {"unscreened_plasma_energy_of_free_electrons_eV": 3.6, "least_unscreened_plasma_energy_over_polarisations_eV": 3.49, "polarisation_of_plasmon_and_onset": "none, as they are those of the mean ε", "lowest_plasmon_eV": 19.17, "interband_onset_eV": null, "reflectance_percent": {"450 nm": 53, "550 nm": 56, "633 nm": 59, "650 nm": 59}, "permittivity_at_633_nm": {"ε1": -3.8, "ε2": 24}, "interband_ε2": {"0.5 eV": 54, "0.75 eV": 23, "1 eV": 21, "1.25 eV": 32, "1.5 eV": 27, "2 eV": 23, "3 eV": 11, "5 eV": 6.0}, "plasmonic_quality_−ε1/ε2_at_633_nm": 0.16, "colour_CIELAB": {"L*": 80, "a*": 0, "b*": 4, "C*": 4}, "sunlight_absorbed_by_an_opaque_piece_percent": 42, "daylight_through_a_10_nm_film_percent": 23, "width_of_hyperbolic_range_eV": 0.0, "absorption_of_a_small_sphere_in_water_um2_per_um3": {"400 to 700 nm": 17, "700 to 1350 nm": 5.1}, "mean_interband_ε2_from_800_to_2500_nm": 29}, "structure": {"cell": {"a": 6.91, "c": 16.753}, "sites": [["Ni", "3a", 0, 0, 0], ["Ni", "9e", 0.5, 0, 0], ["Sn", "6c", 0, 0, 0.2244], ["Se", "18h", 0.1659, 0.8341, 0.5914]], "relaxed_in": "r²SCAN+rVV10", "starting_structure": "a calculated one from the Alexandria database"}, "ground_state": {"method": "r²SCAN+rVV10", "program": "dft", "energy_above_hull_meV_per_atom": 94, "magnetic_order": "none"}, "notes_on_the_results": {"notes": ["The free electrons' plasma energy is 3.60 eV (3.5 across c and 3.8 along c). The mean ε₁ first rises through zero at 0.90 eV, but with an ε₂ of 22 that is too damped to count as a plasmon. The lowest zero that is sharp, or has little loss, is the plasmon at 19.17 eV.", "Up to 8 eV, the mean ε₂ of the transitions between bands has a local peak of 31 at 1.3 eV. It is already over 1 at 0.3 eV, the lowest energy that is looked at, so no onset is given. A clear window, in which it stays under 1 just above the plasmon, is looked for only where the plasmon lies under 5 eV.", "At 633 nm, depending on the polarisation, it reflects 62% across c and 53% along c, a contrast of 8 points by the unrounded values.", "The absorption of a small sphere of it in water has no strong, clear peak between 0.5 and 5 eV, but rises to 83 μm² per μm³ by 5 eV. The sphere's plasmon needs ε₁ near −3.5 and a small ε₂.", "From 0.85 eV to 1.52 eV, ε₁ is negative for one polarisation and positive for another, and that is the widest of several such stretches. But to count as hyperbolic it has to be larger in size than ε₂ in both, and no such range is 0.05 eV wide. Within that stretch it comes nearest at 0.94 eV, where ε is 6.0 + 23i across c and −5.0 + 20i along c.", "The remaining notes are on the crystal's structure and ground state.", "Another structure of this formula, one from Alexandria in space group P-3m1, lies 61 meV per atom below the crystal."]}, "run_times": {"this_property": ["r²SCAN+rVV10 single point with independent-particle optics (12 atoms, 7×7×7 k-mesh, 187 bands, k·p interpolation between the k-points): 30 s on 16 vCPUs (AMD EPYC)."]}}